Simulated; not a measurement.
{"formula": "ZnSb2O4", "space_group": "P4_2/mbc", "property": "point defect", "of": {"defect": "Li on Zn's site"}, "method": {"name": "DD-RSH-CAM supercell at one k-point, with the atoms held where r²SCAN left them after a search in PBEsol, and corrected for its size", "program": "VASP 6.6.1, with our DFT code for the band gap and the permittivities, and pydefect 0.10.1 for the correction", "known_error": "Four deep acceptors' levels were 0.4 to 1.2 eV deeper than measured."}, "notes": ["Charges from +1 to −1 were calculated, in a supercell of 56 atoms whose images lie 10.4 Å apart. There, at one mean-value k-point, away from Γ, VASP relaxed ten defect structures with PBEsol, and then, with r²SCAN, the best at each charge that the defect held. A relaxation stops, often at its first step in the second functional, once it is predicted to gain under 4 meV more in the first or 8 meV in the second, and that gain is counted. One that runs out of steps may have up to 50 meV left. The size correction (after Kumagai and Oba) uses a static permittivity of 10.3 to 11.8 by axis.", "VASP then ran DD-RSH-CAM on four of the defect's structures and on the perfect cell, with the atoms held. Those are the states that were stable in r²SCAN or might become so, and the hybrid hasn't tested any other charge. The valence-band top is the perfect cell's highest level, moved by r²SCAN's step from its k-point to the true top, and the gap of 4.4 eV is DD-RSH-CAM's by our DFT code. These values leave out spin–orbit coupling, which hardly changes the ground state's gap. DD-RSH-CAM's share of exact exchange falls from 100% at short range to 22% at long range, which is the inverse of the crystal's electronic permittivity, and is half way between at 0.4 Å.", "This Li has no valence electron left to give once the defect's charge is −1, so at +1 the further holes are on the host's atoms. Only the nearest neighbours are listed, so longer bonds may be left out.", "In our tests on nine oxides of Zn, Cd or main-group metals, DD-RSH-CAM's gap was always wider than the measured one, by 0.7 eV on average. So this gap may be too wide, and levels may lie nearer one edge or both than is given.", "The remaining notes are on the crystal's structure and ground state.", "The gap in r²SCAN is typically 20 to 30% too narrow, by our tests."], "caution": "Some of these results are doubtful; see the notes after them.", "values": {"host_band_gap_eV": 4.35, "stable_charges": null, "transition_levels": [{"charges": "+1/-1", "above_valence_band_eV": null, "below_conduction_band_eV": null}]}, "structure": {"cell": {"a": 8.559, "c": 5.949}, "sites": [["Zn", "4d", 0, 0.5, 0.25], ["Sb", "8h", 0.1633, 0.1782, 0], ["O", "8g", 0.1806, 0.6806, 0.25], ["O", "8h", 0.138, 0.4043, 0]], "relaxed_in": "r²SCAN", "starting_structure": "a measured one from the Crystallography Open Database"}, "ground_state": {"method": "r²SCAN", "program": "our DFT code", "energy_above_hull_meV_per_atom": 0, "magnetic_order": "none"}, "notes_on_the_results": {"notes": ["As the Fermi level rises through the gap, the defect's charge seems to go from +1 to −1. (+1/−1) isn't settled: at a charge of 0, the study in r²SCAN, with self-interaction taken out, traps its hole, and the hybrid binds it less than that study does, and by under 0.6 eV if at all, on a structure from that study. Whatever that state's energy, the charges +1 and −1 cross 0.39 eV above the valence-band top and 3.96 eV below the conduction-band bottom, so the acceptor level is at least that deep. The charge of +1 may not be stable at all, since the state at a charge of 0 may lie lower.", "Counting from the valence-band top, the study from r²SCAN's energies, in HSE06's gap of 3.6 eV, has (0/−1) at 0.71 eV. That puts (0/−1) 2.92 eV below HSE06's conduction-band bottom. That study's energy at a charge of 0 isn't plain r²SCAN's, whose self-interaction tends to spread a carrier. The trapped hole's energy is taken from its orbital, as calculated in the same structure without that carrier.", "At a charge of −1, it has 6 O at 2.11 to 2.17 Å, where Zn had 6 O at 2.07 to 2.19 Å. At a charge of +1, it has 5 O at 1.89 to 2.06 Å, where Zn had 6 O at 2.07 to 2.19 Å (of which 1 O is now 3.03 Å away), and lies 0.4 Å off the site, and 2 O atoms have moved 1.2 to 1.6 Å off their sites, and two O have formed a bond of 1.49 Å.", "At a charge of +1, DD-RSH-CAM leaves a force of 1.8 eV/Å, net of any in the perfect cell, on an atom, so that state might gain up to some tenths of an eV by relaxing. With self-interaction taken out, the study in r²SCAN traps a hole 0.71 eV from the valence-band top, at a charge of 0. Methods can differ by half an eV or more on such a carrier, even on one structure.", "At a charge of −1 at least one starting structure didn't settle, or rearranged the whole cell, and is left out.", "These further numbers aren't settled. A state at a charge of 0 isn't counted, since a carrier is bound less than in r²SCAN with its self-interaction taken out. If it is counted, then by DD-RSH-CAM's own states, at +1, 0 and −1, the metastable (0/−1) lies 0.30 eV above the valence-band top.", "No starting structure put a second hole into the first one's distortion, so a state with two may lie lower than any here, which would deepen its level or add one.", "The remaining notes are on the crystal's structure and ground state.", "Learned potentials relaxed some other structures of this formula and put them higher, and DFT didn't calculate them, so one may still be lower."]}, "run_times": {"this_property": ["Our DFT code, r²SCAN DFPT permittivity and Born charges with their ground state (28 atoms, 24 k-points, further k-points of its own for the field's response): 31 s on 16 vCPUs (AMD EPYC).", "Our DFT code, RPA@r²SCAN dielectric matrix at one q-point with its ground state (28 atoms, 2 k-points, 1,818 empty bands, 150 eV screening cutoff): 53 s on 16 vCPUs (AMD EPYC).", "Our DFT code, DD-RSH-CAM single point (28 atoms, 16 k-points): 64 s on 16 vCPUs (AMD EPYC).", "Our DFT code, DD-RSH-CAM's screened stand-in single point with band energies (28 atoms, 16 k-points, bands at 2 k-points): 2.0 min on 16 vCPUs (AMD EPYC).", "Our DFT code, r²SCAN single point (28 atoms, 24 k-points): 15 s on 4 vCPUs (AMD EPYC).", "Our DFT code, HSE06 single point with band energies (28 atoms, 16 k-points, bands at 2 k-points): 1.8 min on 16 vCPUs (AMD EPYC).", "Our DFT code, r²SCAN single point with band energies (28 atoms, 54 k-points, bands at 4 k-points): 21 s on 4 vCPUs (AMD EPYC).", "Our DFT code, r²SCAN DFPT Γ-point phonons, permittivity and Born charges with their ground state (28 atoms, 24 k-points, further k-points of its own for the field's response): 74 s on 16 vCPUs (AMD EPYC).", "pydefect, finite-size charge corrections, 15 runs: 2 to 3 s each on 4 vCPUs (AMD EPYC), summing to 32 s.", "Its runs, timed or not, include those on the perfect crystal, and the semilocal search for the defect's structures."]}}